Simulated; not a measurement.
{"formula": "AgRhF6", "space_group": "P-1", "property": "vacancy", "of": {"defect": "F vacancy", "site": ["F", "2i", 0.1223, 0.5743, 0.2773], "charge": 0}, "method": {"name": "r²SCAN supercell, relaxed in a fixed cell", "program": "dft", "known_error": "In 25 pure metals the vacancy's energy was 0.3 eV from the measured one on average and up to 1.1 eV off, and five vacancies other than O's in compounds with a gap were 0.2 to 1.1 eV too low; no alloy or metallic compound was checked, and of magnetic compounds only two oxides, whose O vacancies were 0.3 and 0.9 eV too high."}, "notes": ["It is in a ferromagnetic supercell of 64 atoms that repeats every 10.0 Å.", "In the compound the chemical potential of F is at most its element's, and wherever it is lower, the vacancy costs less by as much.", "Only the neutral defect was calculated, though in a crystal with a gap a charged one may cost less.", "An element's sites are numbered in the order in which the structure lists them.", "The remaining notes are on the crystal's structure and ground state.", "r²SCAN can choose the wrong magnetic order, or give one to a crystal that really has none."], "caution": "The crystal's structure or ground state is in some doubt; see the notes after the results.", "values": {"formation_energy_with_its_atom_put_in_its_element_eV": 2.7, "the_same_with_no_atom_moved_eV": 2.8, "element_as": "F₂ molecules", "change_of_net_moment_muB": -1.0}, "structure": {"cell": {"a": 4.984, "b": 5.033, "c": 5.552, "alpha": 113.66, "beta": 91.42, "gamma": 118.77}, "sites": [["Ag", "1a", 0, 0, 0], ["Rh", "1f", 0.5, 0, 0.5], ["F", "2i", 0.1223, 0.5743, 0.2773], ["F", "2i", 0.2676, 0.1524, 0.7212], ["F", "2i", 0.4355, 0.173, 0.2643]], "relaxed_in": "r²SCAN", "starting_structure": "a calculated one from the Materials Cloud three-dimensional crystals database, as copied in the data set Massive Atomic Diversity"}, "ground_state": {"method": "r²SCAN", "program": "dft", "energy_above_hull_meV_per_atom": 0, "magnetic_order": "ferromagnetic"}, "notes_on_the_results": {"notes": ["Of the sites that DFT relaxed, the cheapest is F1.", "Relaxing moves the nearest atom, Rh, by 0.03 Å outwards.", "The crystal's gap in r²SCAN is 0.11 eV, and the vacancy leaves no level deep in it, and no free electrons or holes. Its filled levels lie in the valence band or near it, so any electrons that it frees lie that low, which doesn't rule out a deep donor.", "A learned potential (PET-OMat) gave DFT its first guesses, and found no other low minimum by pushing the atoms around this vacancy. Also relaxed: F3, 0.19 eV higher (its largest move is F's 0.17 Å); F2, 0.19 eV higher (its largest move is F's 0.19 Å).", "The remaining notes are on the crystal's structure and ground state.", "The crystal's relaxation began in space group R-3 with 8 atoms in the primitive cell, and didn't keep that symmetry.", "Without a U, the gap in r²SCAN of a compound with moments on an open d shell can be several times too narrow.", "The ground state leaves out spin–orbit coupling, which is strong on Rh, and can change or remove the moments, and with them the order and any gap."]}, "run_times": {"this_property": ["The learned potential PET-OMat, relaxations of a supercell with a vacancy (63 atoms, 3 defect positions): 84 s on 16 vCPUs (AMD EPYC).", "r²SCAN relaxation in a fixed cell, 4 runs (12 k-points, spin-polarised): from 68 s (64 atoms, 6 steps) to 94 s (63 atoms, 7 steps) on 16 vCPUs (AMD EPYC), summing to 5.6 min.", "r²SCAN single point, 12 runs (spin-polarised): from 9 s (16 atoms, 48 k-points) to 3.3 min (63 atoms, 48 k-points) on 16 vCPUs (AMD EPYC), summing to 13 min.", "Together these used 5.2 vCPU-hours.", "Its runs, timed or not, include those on the perfect crystal, but not any shared ones behind its element's energy."]}}